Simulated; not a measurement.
{"formula": "MgV2O5", "space_group": "Cmcm", "property": "orbital make-up of the electronic states", "method": {"name": "r²SCAN+U (U = 1 eV on V), with Löwdin's projections of the states", "program": "our DFT code", "known_error": "In our tests on eleven compounds of Cr to Ni, VASP's U, which acts on other orbitals than our DFT code's, gave the d states 1 to 9 points more of the valence edge, in one made the lowest empty state another band's, and moved the d states' centre up by up to 0.4 eV and the anion's p down by up to 0.6 in the five where those were compared, while another choice of orbitals often changes a share by 10 to 60% of itself."}, "notes": ["Our DFT code projects the states on free atoms' orbitals, made orthogonal by Löwdin's method, and our own script averages over energy, so counts and shares are approximate.", "A shell's centre is the mean energy of the middle 80% of its filled states, over all its element's atoms, and its marks are the means around their 10% and 90% points. Its count includes its share of the bonds, so a formally empty shell has one too.", "What a shell has below the lowest energy that is counted, as in the 2s bands of N, O and F, is left out, so its count can be short.", "Energies are from the valence-band top, and states are counted down to −12 eV. A shell may have gaps between its marks, so its centre is a mean and needn't be a level. Weight in a distant band can pull a mark far out, and the centre too.", "The U lowers the filled states of the shell that it acts on and raises the empty ones, so these figures depend on its size.", "The shares of the highest filled and the lowest empty state are means over any states that are degenerate with them. Those within 0.3 eV can differ, since a flatter band nearby can outweigh that state.", "The rest of the states lies in shells that aren't named, such as most elements' outer s, or in no orbital, as between the atoms. Most metals' empty p shells aren't projected on, so their neighbours' counts and shares take in part of that weight.", "The remaining notes are on the crystal's structure and ground state.", "r²SCAN+U can choose the wrong magnetic order, or give one to a crystal that really has none.", "A U can give moments to a compound with one d electron that really has none, as it does the metal SrVO₃, and VO₂, whose ions really pair."], "caution": "The crystal's structure or ground state is in some doubt; see the notes after the results.", "values": {"filled_shells": {"V 3d": {"electrons_per_atom": 3.0, "centre_eV": -3.52, "lower_mark_eV": -5.8, "upper_mark_eV": -0.1}, "O 2p": {"electrons_per_atom": 5.0, "centre_eV": -4.0, "lower_mark_eV": -5.7, "upper_mark_eV": -2.4}}, "shares_within_0.3_eV_of_the_valence_band_top_percent": {"V 3d": 79, "O 2p": 19, "the rest": 2}, "shares_within_0.3_eV_of_the_conduction_band_bottom_percent": {"V 3d": 74, "O 2p": 20, "the rest": 5}, "shares_of_the_highest_filled_state_percent": {"V 3d": 75, "O 2p": 24, "the rest": 1}, "shares_of_the_lowest_empty_state_percent": {"V 3d": 76, "O 2p": 18, "the rest": 6}}, "structure": {"cell": {"a": 3.672, "b": 9.989, "c": 11.024}, "sites": [["Mg", "4c", 0, 0.1111, 0.25], ["V", "8f", 0, 0.1999, 0.5972], ["O", "4c", 0, 0.6981, 0.25], ["O", "8f", 0, 0.041, 0.6274], ["O", "8f", 0, 0.2361, 0.0779]], "relaxed_in": "r²SCAN+U (U = 1 eV on V)", "starting_structure": "a calculated one from the Materials Project"}, "ground_state": {"method": "r²SCAN+U", "program": "our DFT code", "energy_above_hull_meV_per_atom": 20, "magnetic_order": "antiferromagnetic"}, "notes_on_the_results": {"notes": ["The remaining notes are on the crystal's structure and ground state.", "The electrons with a U may settle in several states, and this is the lowest that a search found in this cell."]}, "run_times": {"this_property": ["Our DFT code, r²SCAN+U single point with density of states (32 atoms, 60 k-points, 440-point k-mesh for the density of states, spin-polarised): 1.7 min on 16 vCPUs (Intel Xeon)."]}}